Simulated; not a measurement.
{"formula": "YPd3Al2", "space_group": "P6_3/mmc", "property": "plasma frequency and Fermi velocity", "method": {"name": "r²SCAN", "program": "The DFT code and BoltzTraP2 26.3.1", "known_error": "In our tests on 28 metals, its plasma frequencies missed the measured ones by 13% in the median and were mostly too high, most of all in the magnets Fe and FeSn, at 1.7 and 2.6 times the measured."}, "notes": ["BoltzTraP2 interpolated the bands from 3641 irreducible k-points. The sums over the Fermi surface are at 300 K, without spin–orbit coupling. The plasma frequency is Drude's, unscreened. All electrons are taken to have one mean free path λ, which isn't calculated. Correlations that make electrons heavier are left out."], "structure": {"cell": {"a": 4.329, "c": 12.695}, "sites": [["Y", "2b", 0, 0, 0.25], ["Pd", "2a", 0, 0, 0], ["Pd", "4f", "1/3", "2/3", 0.1262], ["Al", "4f", "1/3", "2/3", 0.573]], "relaxed_in": "r²SCAN", "starting_structure": "a calculated one from the Open Quantum Materials Database"}, "values": {"plasma_frequency_eV": 5.09, "rms_fermi_velocity_1e5_m_per_s": 6.82, "resistivity_times_mean_free_path_1e-16_ohm_m2": 13.6, "lowest_plasma_frequency_eV": 4.11, "highest_plasma_frequency_eV": 5.52, "resistivity_times_mean_free_path_along_best_axis_1e-16_ohm_m2": 12.0, "resistivity_times_mean_free_path_along_worst_axis_1e-16_ohm_m2": 18.5}, "ground_state": {"method": "r²SCAN", "program": "dft", "energy_above_hull_meV_per_atom": 0, "magnetic_order": "none"}, "notes_on_the_results": {"notes": ["The plasma frequency is 5.52 eV in the ab plane and 4.11 along c, with a root mean square of 5.09. On their own k-mesh, these sums have 0.37 states per eV and atom at the Fermi level.", "The resistivity times λ is 12.0 × 10⁻¹⁶ Ω m² in the ab plane and 18.5 along c, with a harmonic mean of 13.6."]}, "run_times": {"this_property": ["r²SCAN single point with band energies (12 atoms, 243 k-points, bands at 48 k-points): 8 s on 4 vCPUs (AMD EPYC).", "r²SCAN single point with band energies, 14 runs (12 atoms, 243 k-points): from 7 s (bands at 108 k-points) to 26 s (bands at 911 k-points) on 16 vCPUs (AMD EPYC), summing to 3.9 min.", "BoltzTraP2, band interpolation and Boltzmann transport, 5 runs (12 atoms): from 11 s (8 bands, 48 irreducible k-points) to 25 s (9 bands, 1,352 irreducible k-points) on 4 vCPUs (AMD EPYC), summing to 80 s.", "BoltzTraP2, band interpolation and Boltzmann transport (12 atoms, 9 bands, 3,641 irreducible k-points): 97 s on 32 vCPUs (AMD EPYC).", "Together these used 2.0 vCPU-hours."]}}